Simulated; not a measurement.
{"formula": "CsCe2Br6", "space_group": "P-31m", "property": "orbital make-up of the electronic states", "method": {"name": "r²SCAN+U (U = 1 eV on Ce), with Löwdin's projections of the states", "program": "dft", "known_error": "We haven't tested it with a U on an f shell, and without a U another choice of orbitals often changes a share by 10 to 60% of itself, and typically moves a centre by 0.1 eV, or by 0.3 for an early metal's d and 0.7 for a metal's p."}, "notes": ["The DFT code projects the states on free atoms' orbitals, made orthogonal by Löwdin's method, and our own script averages over energy, so counts and shares are approximate.", "A shell's centre is the mean energy of the middle 80% of its filled states, over all its element's atoms, and its marks are the means around their 10% and 90% points. Its count includes its share of the bonds, so a formally empty shell has one too.", "Energies are from the valence-band top, and states are counted down to −12 eV, or −17 for Cs 5p, Ce 5d and Br 4p. A shell may have gaps between its marks, so its centre is a mean and needn't be a level. Weight in a distant band can pull a mark far out, and the centre too.", "The U lowers the filled states of the shell that it acts on and raises the empty ones, so these figures depend on its size.", "The shares of the highest filled and the lowest empty state are means over any states that are degenerate with them. Those within 0.3 eV can differ, since a flatter band nearby can outweigh that state.", "The rest of the states lies in shells that aren't named, such as most elements' outer s, or in no orbital, as between the atoms. Most metals' empty p shells aren't projected on, so their neighbours' counts and shares take in part of that weight.", "The empty d shell of Cs isn't projected on, so the other atoms' shares take in part of that weight.", "The d shell of Ce is wide enough to take in part of the neighbours' states, so its weight in the filled states can be too high.", "These states are calculated without spin–orbit coupling, which would split Br 4p, Ce 4f and Cs 5p.", "The remaining notes are on the crystal's structure and ground state.", "In our tests on UO₂, CeO₂ and CeF₃, the gap in r²SCAN+U was about 1 to 3 eV too narrow (against the measured gaps in Chen and Kaltsoyannis, J. Phys. Chem. C 126, 11426, 2022; Lukens et al., Chemical Science, 2023; and Itoh et al., Journal of Luminescence, 2009).", "r²SCAN+U can choose the wrong magnetic order, or give one to a crystal that really has none."], "caution": "The crystal's structure or ground state is in some doubt; see the notes after the results.", "structure": {"cell": {"a": 7.868, "c": 7.747}, "sites": [["Cs", "1a", 0, 0, 0], ["Ce", "2d", "1/3", "2/3", 0.5], ["Br", "6k", 0.3751, 0, 0.2787]], "relaxed_in": "r²SCAN+U (U = 1 eV on Ce)", "starting_structure": "a calculated one from the Alexandria database"}, "values": {"filled_shells": {"Cs 5p": {"electrons_per_atom": 6.0, "centre_eV": -10.78, "lower_mark_eV": -10.8, "upper_mark_eV": -10.8}, "Ce 5d": {"electrons_per_atom": 1.1, "centre_eV": -5.64, "lower_mark_eV": -6.0, "upper_mark_eV": -4.1}, "Ce 4f": {"electrons_per_atom": 1.5, "centre_eV": -0.81, "lower_mark_eV": -2.0, "upper_mark_eV": 0.0}, "Br 4p": {"electrons_per_atom": 5.5, "centre_eV": -5.3, "lower_mark_eV": -6.0, "upper_mark_eV": -4.8}}, "shares_within_0.3_eV_of_the_valence_band_top_percent": {"Ce 4f": 86, "Ce 5d": 11, "Br 4p": 1, "the rest": 2}, "shares_within_0.3_eV_of_the_conduction_band_bottom_percent": {"Ce 4f": 92, "Ce 5d": 5, "Br 4p": 2, "the rest": 1}, "shares_of_the_highest_filled_state_percent": {"Ce 4f": 88, "Ce 5d": 9, "Br 4p": 1, "the rest": 2}, "shares_of_the_lowest_empty_state_percent": {"Ce 4f": 91, "Ce 5d": 6, "Br 4p": 1, "the rest": 1}, "other_spins_edge_below_the_valence_band_top_eV": 4.67, "other_spins_edge_above_the_conduction_band_bottom_eV": 0.71, "top_and_bottom_have_opposite_spins": false}, "ground_state": {"method": "r²SCAN+U", "program": "dft", "energy_above_hull_meV_per_atom": 27, "magnetic_order": "ferromagnetic", "kind_of_order_is_decided_in_this_method": false}, "notes_on_the_results": {"notes": ["The highest energy at which Cs 5p holds most of the states is −10.76 eV, and the next band begins 4.55 eV above that.", "The remaining notes are on the crystal's structure and ground state.", "The magnetic order is undecided, since the lowest states are too close to rank with confidence.", "An order of the f orbitals strains the crystal by up to 0.4% and shifts atoms by up to 0.05 Å, which is averaged out in the structure that is given.", "The electrons with a U may settle in several states, and this is the lowest that a search found in this cell."]}, "run_times": {"this_property": ["r²SCAN+U single point with density of states (9 atoms, 100 k-points, 448-point k-mesh for the density of states, spin-polarised): 2.1 min on 16 vCPUs (Intel Xeon)."]}}